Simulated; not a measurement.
{"formula": "GaAl3O6", "space_group": "R-3", "property": "point defect", "of": {"defect": "interstitial H"}, "method": {"name": "HSE06 supercell at one k-point, with the atoms held where r²SCAN left them after a search in PBEsol, and corrected for its size", "program": "VASP 6.6.1, with our DFT code for the band gap and the permittivities, and pydefect 0.10.1 for the correction", "known_error": "Hydrogen's levels were 0.09 eV from measured ones on average in eight semiconductors, though in wide gaps it came out deep where a shallow state is also seen."}, "notes": ["Charges from +1 to −1 were calculated, in a supercell of 80 atoms whose images lie 9.6 Å apart. There, at one mean-value k-point, away from Γ, VASP relaxed twelve defect structures with PBEsol, and then, with r²SCAN, the best at each charge that the defect held. A relaxation stops, often at its first step in the second functional, once it is predicted to gain under 4 meV more in the first or 8 meV in the second, and that gain is counted. One that runs out of steps may have up to 50 meV left. The size correction (after Kumagai and Oba) uses a static permittivity of 10.0 to 12.8 by axis.", "Only its likeliest places were calculated, so a lower one may have been missed. Only the nearest neighbours are listed, so longer bonds may be left out.", "The remaining notes are on the crystal's structure and ground state.", "The gap in r²SCAN is typically 20 to 30% too narrow, by our tests."], "caution": "Some of these results are doubtful; see the notes after them.", "structure": {"cell": {"a": 4.816, "c": 26.233}, "sites": [["Ga", "6c", 0, 0, 0.0722], ["Al", "6c", 0, 0, 0.1751], ["Al", "6c", 0, 0, 0.3246], ["Al", "6c", 0, 0, 0.4272], ["O", "18f", 0.0011, 0.3114, 0.1259], ["O", "18f", 0.0115, 0.7051, 0.3746]], "relaxed_in": "r²SCAN", "starting_structure": "an ordered model of a disordered alloy, made by putting other elements into a structure from the Materials Project or the Crystallography Open Database and relaxing it with the learned potential PET-OMat"}, "values": {"host_band_gap_eV": 6.88, "stable_charges": [1, -1], "transition_levels": [{"charges": "+1/-1", "above_valence_band_eV": 5.06, "below_conduction_band_eV": 1.82}]}, "ground_state": {"method": "r²SCAN", "program": "our DFT code", "energy_above_hull_meV_per_atom": 13, "magnetic_order": "none"}, "notes_on_the_results": {"notes": ["VASP then ran HSE06 on three of the defect's structures and on the perfect cell, with the atoms held. Those are the states that were stable in r²SCAN or might become so, and the hybrid hasn't tested any other charge. The valence-band top is the perfect cell's highest level, moved by r²SCAN's step from its k-point to the true top, and the gap of 6.9 eV is HSE06's by our DFT code.", "As the Fermi level rises through the gap, the defect's charge goes from +1 to −1. (+1/−1) lies 5.06 eV above the valence-band top and 1.82 eV below the conduction-band bottom. It takes more than one electron at once (negative U), and there the charge 0 lies 1.01 eV higher.", "Counting from the valence-band top, the study from r²SCAN's energies, in the same gap, has (+1/−1) at 5.02 eV.", "At a charge of +1, it has 1 O at 1.02 Å. At a charge of −1, it has 2 Ga at 1.67 Å.", "HSE06 often makes so wide a gap too narrow, by a few tenths of an eV or, in the widest, by over 2 eV, so levels may lie further from one edge or both than is given, and one just inside the true gap may be missed."]}, "run_times": {"this_property": ["Our DFT code, r²SCAN single point (20 atoms, 50 k-points): 4 s on 4 vCPUs (AMD EPYC 9R45).", "Our DFT code, HSE06 single point with band energies (20 atoms, 32 k-points, bands at 1 k-point): 32 s on 16 vCPUs (AMD EPYC).", "Our DFT code, r²SCAN single point with band energies (20 atoms, 108 k-points, bands at 4 k-points): 10 s on 4 vCPUs (AMD EPYC).", "Our DFT code, r²SCAN DFPT Γ-point phonons, permittivity and Born charges with their ground state (20 atoms, 50 k-points, 50-point k-mesh for the density and further k-points of its own for the field's response): 23 s on 16 vCPUs (AMD EPYC).", "pydefect, finite-size charge corrections, 14 runs: 2 to 3 s each on 4 vCPUs, summing to 29 s.", "Its runs, timed or not, include those on the perfect crystal, and the semilocal search for the defect's structures."]}}